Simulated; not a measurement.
{"formula": "Cu2ZnSiTe2S2", "space_group": "C2", "property": "point defect", "of": {"defect": "Mg on Cu's site"}, "method": {"name": "HSE06 supercell at one k-point, with the atoms held where r²SCAN left them after a search in PBEsol, and corrected for its size", "program": "VASP 6.6.1, with our DFT code for the band gap and the permittivities, and pydefect 0.10.1 for the correction"}, "notes": ["Charges from +1 to −1 were calculated, in a supercell of 48 atoms whose images lie 10.5 Å apart. There, at one mean-value k-point, away from Γ, VASP relaxed eleven defect structures with PBEsol, and then, with r²SCAN, the best at each charge that the defect held. A relaxation stops, often at its first step in the second functional, once it is predicted to gain under 4 meV more in the first or 8 meV in the second, and that gain is counted. One that runs out of steps may have up to 50 meV left. The size correction (after Kumagai and Oba) uses a static permittivity of 10.8 to 11.4 by axis.", "Only the nearest neighbours are listed, so longer bonds may be left out.", "A shallow level's depth isn't the hybrid's own, since the model takes its mass and permittivity from the study in r²SCAN.", "The remaining notes are on the crystal's structure and ground state.", "r²SCAN puts Cu's and Ag's filled d levels too high, so such a compound's gap is typically 0.6 to 1.1 eV too narrow, and can close."], "values": {"host_band_gap_eV": 1.78, "stable_charges": [1, 0], "transition_levels": [{"charges": "+1/0", "above_valence_band_eV": 1.76, "below_conduction_band_eV": 0.02, "kind": "shallow donor"}]}, "structure": {"cell": {"a": 12.405, "b": 5.602, "c": 5.575, "beta": 115.35}, "sites": [["Cu", "4c", 0.2496, 0, 0.3062], ["Zn", "2a", 0, 0.4745, 0], ["Si", "2b", 0, 0.0402, 0.5], ["Te", "4c", 0.1335, 0.7689, 0.871], ["S", "4c", 0.1192, 0.245, 0.383]], "relaxed_in": "r²SCAN", "starting_structure": "a calculated one from the Open Quantum Materials Database"}, "ground_state": {"method": "r²SCAN", "program": "our DFT code", "energy_above_hull_meV_per_atom": 54, "magnetic_order": "none"}, "notes_on_the_results": {"notes": ["VASP then ran HSE06 on three of the defect's structures and on the perfect cell, with the atoms held. Those are the states that were stable in r²SCAN or might become so, and the hybrid hasn't tested any other charge. The valence-band top is the perfect cell's highest level, moved by r²SCAN's step from its k-point to the true top, and the gap of 1.8 eV is HSE06's by our DFT code. These values leave out spin–orbit coupling, which narrows the ground state's gap by 0.07 eV.", "As the Fermi level rises through the gap, the defect's charge goes from +1 to 0. (+1/0) is shallow: no deeper state of its electron was found, and a hydrogen-like model with a calculated band mass of 0.19 free-electron masses binds it by roughly 0.021 eV. No negative state was found to be stable in the gap (though the crossing (+1/−1) lies only 0.13 eV inside the conduction band).", "Counting from the valence-band top, the study from r²SCAN's energies, in the same gap, has (+1/0) shallow, about 0.021 eV from the conduction-band bottom by a hydrogen-like model.", "At a charge of +1, it has 2 S at 2.42 Å and 2 Te at 2.75 Å, where Cu had 2 S at 2.30 Å and 2 Te at 2.57 Å."], "on_the_method": {"known_error": "Twenty donors' levels were 0.13 eV from measured ones on average, but the eight deeper than 0.1 eV were 0.3 off and the worst 1.2."}}, "run_times": {"this_property": ["Our DFT code, r²SCAN single point (8 atoms, 48 k-points): 9 s on 4 vCPUs (Intel Xeon 6975P-C).", "Our DFT code, HSE06 single point with band energies (8 atoms, 100 k-points, bands at 3 k-points): 2.0 min on 16 vCPUs (AMD EPYC).", "Our DFT code, r²SCAN single point with band energies (8 atoms, 135 k-points, bands at 4 k-points): 13 s on 4 vCPUs (AMD EPYC).", "Our DFT code, r²SCAN DFPT Γ-point phonons, permittivity and Born charges with their ground state (8 atoms, 128 k-points, further k-points of its own for the field's response): 2.9 min on 4 vCPUs (AMD EPYC 9R45).", "pydefect, finite-size charge corrections, 17 runs: 2 to 4 s each on 4 vCPUs, summing to 50 s.", "Its runs, timed or not, include those on the perfect crystal, and the semilocal search for the defect's structures."]}}